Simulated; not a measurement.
{"step": "N2H4* → NH2NH* + H*", "face": "Rh(211)", "about": "Part of a network of reactions for the thermal atomic layer deposition of Rh on itself. The slab was cut from the crystal at rev-vdW-DF2's lattice (a = 3.811 Å), and is 8.4 Å thick, with its lowest 50% of atoms held. It has (111) terraces three atoms wide, between (100) steps. In rev-vdW-DF2's tests of this slab with Cl, CO and an adatom, a finer k-mesh than the energies' moved an energy of adsorption by up to 0.02 eV (1.3%), a wider cell (where the site was the same) by 0.006 eV (0.4%), and more held layers by 0.03 eV (1.7%), where the percentages are of those energies' mean size. The clean slab has no moment in rev-vdW-DF2, but r²SCAN+rVV10 has a magnetic state that is 2 meV an atom lower, which isn't used.", "method": "Plane-wave PAW DFT in our DFT code. rev-vdW-DF2 made the structures and vibrations, from starts that learned potentials proposed, and r²SCAN+rVV10, optB88-vdW and RPBE are single points on those structures. optB88-vdW is close kin to rev-vdW-DF2, so their agreement shows little, and RPBE has no dispersion, so it binds large fragments too weakly. A star marks what is adsorbed. Each fragment is alone in its cell on a clean face, where a film that grows is crowded and rough. Energies are electronic, with no zero-point energy unless they say so. The slab is Rh72, with its lowest 36 atoms held, in a cell of 1.07 nm² by 25 Å, with a dipole correction. Its k-mesh is 2×2 shifted for structures and 3×3 for energies, which are extrapolated from a Gaussian smearing of 0.2 eV. Each energy had a search for lower electronic states. rev-vdW-DF2's also tested for a magnet, and the other methods have spin only where it found one. Wavenumbers are with the slab held still, so by the reduced mass the stretch of a bond to one of its atoms is too low, by up to about half where that atom is much the lighter. Reactants and products are each at their lowest found, and apart, from runs that aren't among those timed here. Free molecules and solids were relaxed in rev-vdW-DF2 too, in cells and meshes of their own, and each method has one cutoff for them and the slab. Atoms count as bonded within 1.22 times the sum of their covalent radii plus 0.1 Å, and hollows of different stacking aren't told apart.", "search": "The learned potential PET-MAD began 18 scans and 40 guesses with the bonds half made, and refined the lowest, which it also tried at 24 other places. Another learned potential climbed from 32 copies of the lowest tops. DFT tried 2 of the lowest paths, and a lower one may exist. Moves between sites and conformers are taken to be faster than the step. One calculator jumped between all these structures, which is the likely cause of any warning on its trajectory's energy.", "known_errors": ["Against 15 barriers of small molecules on Ru, Rh, Ir and NiAl, derived from measurements (three are those of functionals that match molecular beams, one of them RPBE), the mean absolute error was 0.41 eV (46% of the mean size) in rev-vdW-DF2, 0.50 (55%) in r²SCAN+rVV10, 0.35 (39%) in optB88-vdW and 0.16 (18%) in RPBE. On average rev-vdW-DF2 put the 7 from the gas 0.56 eV (77%) too low, the 5 splittings on the surface 0.29 eV (31%) too low and the 3 recombinations 0.28 eV (22%) too high. In rev-vdW-DF2, 29 differences between them of over 0.2 eV (0.87 on average) were 58% off, and 86% had the right sign. So rev-vdW-DF2 missed our pass mark (0.2 eV and 25%, with differences under 50% off and 85% right in sign). RPBE met it. Trends between faces are barely tested. No measured case had a halogen, a precursor or a large ligand, or was on Mo or a silicide.", "A random 162 steps were searched again on PET-MAD alone, about three times as hard and from another seed. In rev-vdW-DF2 its top was over 0.1 eV lower (about 14% of a typical barrier) in 24, and that much higher in 11. Only 10 of the lower ones were converged saddles that lead to the products, and those were at most 0.5 eV lower.", "As a test of the program alone, VASP made r²SCAN+rVV10 single points on the same structures for 1099 steps of smaller fragments without spin. Its barriers differed from our DFT code's by a mean 0.004 eV (0.6% of their mean size), and by at most 0.03."], "outcome": "The top is a saddle that was converged on DFT's forces, with a negative curvature along its mode. DFT relaxations from its two sides gave the structures before and after it. Those could stop at 0.05 eV/Å, so either may be a shelf and no true minimum.", "top_above_the_reactants_eV": {"rev-vdW-DF2": 0.73, "r²SCAN+rVV10": 0.77, "optB88-vdW": 0.77, "RPBE": 0.85, "range": "0.12 eV, 15% of their mean size (0.04 eV without RPBE)"}, "top_above_the_free_molecule_eV": {"rev-vdW-DF2": -1.06, "r²SCAN+rVV10": -1.2, "optB88-vdW": -0.98, "RPBE": -0.08, "range": "1.12 eV, 135% of their mean size (0.22 eV without RPBE)", "signs": "agree"}, "reaction_energy_eV": {"rev-vdW-DF2": -0.37, "r²SCAN+rVV10": -0.46, "optB88-vdW": -0.33, "RPBE": -0.22, "range": "0.24 eV, 70% of their mean size (0.13 eV without RPBE)", "signs": "agree"}, "rates": {"about": "By transition-state theory, at kT/h over the highest in free energy of the top and the two sides, with no tunnelling, diffusion or count of equivalent paths. Where two fragments meet, a constant is per site, and is to be multiplied by both coverages. The adsorbate's atoms vibrate harmonically on a rigid slab, with imaginary modes and those under 50 cm⁻¹ raised to that, which understates the entropy of what is loosely bound.", "°C": [200, 300, 400], "forward": {"rev-vdW-DF2_zero_point_change_to_the_top_eV": -0.25, "rev-vdW-DF2_prefactor_over_the_top_at_300_°C_per_s": "5.0e+12", "log10_rate_constant_per_s": {"rev-vdW-DF2": [7.5, 8.5, 9.2], "r²SCAN+rVV10": [7.1, 8.1, 8.9], "optB88-vdW": [7.0, 8.1, 8.8], "RPBE": [6.2, 7.4, 8.3], "range": [1.3, 1.1, 0.9], "range_without_RPBE": [0.5, 0.4, 0.4]}}, "backward": {"rev-vdW-DF2_zero_point_change_to_the_top_eV": -0.09, "rev-vdW-DF2_prefactor_over_the_top_at_300_°C_per_s": "2.7e+13", "log10_rate_constant_per_s": {"rev-vdW-DF2": [2.6, 4.5, 5.9], "r²SCAN+rVV10": [1.2, 3.4, 4.9], "optB88-vdW": [2.5, 4.5, 5.9], "RPBE": [2.9, 4.8, 6.2], "range": [1.7, 1.4, 1.3], "range_without_RPBE": [1.4, 1.1, 1.0]}}, "from_the_gas": {"about": "Of an ideal gas that is trapped at every collision, and then either leaves or takes this step, on 15 sites a nm².", "collisions_per_site_and_s_at_10_Pa": [14000.0, 13000.0, 12000.0], "log10_chance_per_collision": {"rev-vdW-DF2": [0.0, 0.0, 0.0], "r²SCAN+rVV10": [0.0, 0.0, 0.0], "optB88-vdW": [0.0, 0.0, 0.0], "RPBE": [-1.6, -1.9, -2.1], "range": [1.6, 1.9, 2.1], "range_without_RPBE": [0.0, 0.0, 0.0]}}}, "in_rev-vdW-DF2": {"apart": {"N2H4*": "N to 1 Rh (×2)", "H*": "H to 2 Rh", "NH2NH*": "N to 2 Rh; N to 1 Rh"}, "along_the_path": {"before": {"eV_against_the_top_on_the_structures_mesh": -0.74, "parting_N1–H2_Å": 1.04, "bonded": "N to 1 Rh (×2)"}, "top": {"eV_against_the_top_on_the_structures_mesh": 0.0, "parting_N1–H2_Å": 1.61, "bonded": "N to 1 Rh (×2); H to 1 Rh"}, "after": {"eV_against_the_top_on_the_structures_mesh": -0.69, "parting_N1–H2_Å": 3.67, "bonded": "N to 1 Rh (×2); H to 3 Rh"}}, "at_the_top": {"bonds_to_the_slab_Å": {"N1–Rh(s)": [2.02], "H2–Rh(s)": [1.72], "N4–Rh(s)": [2.13]}, "own_bonds_Å": {"N1–H3": 1.03, "N1–N4": 1.43, "N4–H5": 1.03, "N4–H6": 1.03}, "bader_charge_e": -0.03, "bader_charges_e": {"N1": -0.63, "H2": 0.11, "H3": 0.37, "N4": -0.66, "H5": 0.39, "H6": 0.39}, "work_function_eV": {"clean": 5.15, "with_it": 4.2}, "d_band_centre_of_the_bonded_atoms_when_clean_eV": -1.69, "largest_move_of_a_slab_atom_Å": 0.07, "wavenumbers_cm-1": "842i 110 178 186 339 380 482 549 676 895 1043 1063 1179 1277 1542 3233 3345 3367", "structure_Å": "N1 0.00 0.00 1.47; H2 0.58 0.96 0.30; H3 -0.29 0.49 2.33; N4 1.01 -0.99 1.70; H5 0.87 -1.49 2.58; H6 1.95 -0.57 1.66; Rh(s) -1.31 -0.62 0.06; Rh(s) 0.11 1.11 -1.34; Rh(s) 0.81 -2.32 0.05"}}, "notes": ["No barrier was sought between the gas and its adsorbed state."], "run_times": ["a search for a fragment's poses with the learned potential PET-MAD (78 atoms): 161 s on 16 vCPUs (AMD EPYC).", "a search for a step's saddles with the learned potential PET-MAD (78 atoms): 673 s on 16 vCPUs (AMD EPYC).", "rev-vdW-DF2 search for a saddle and its ends in our DFT code, with the learned potential PET-MAD choosing the steps (78 atoms): 616 s on 16 vCPUs (AMD EPYC).", "rev-vdW-DF2 relaxation of a slab in our DFT code (72 atoms): 34 s on 16 vCPUs (AMD EPYC).", "rev-vdW-DF2 single point on a slab in our DFT code, with a search for lower electronic states, 3 runs (72 to 78 atoms): 25 to 515 s each on 16 vCPUs (AMD EPYC, Intel Xeon).", "r²SCAN+rVV10 single point on a slab in our DFT code, with a search for lower electronic states, 2 runs (72 to 78 atoms): 122 to 150 s each on 16 vCPUs (AMD EPYC).", "optB88-vdW single point on a slab in our DFT code, with a search for lower electronic states, 2 runs (72 to 78 atoms): 38 to 48 s each on 16 vCPUs (AMD EPYC).", "RPBE single point on a slab in our DFT code, with a search for lower electronic states, 2 runs (72 to 78 atoms): 29 to 33 s each on 16 vCPUs (AMD EPYC).", "searches for saddles and their ends with a learned potential, and not DFT (78 atoms): 7 s on one shared H100.", "rev-vdW-DF2 force constants of an adsorbate by finite differences in our DFT code (78 atoms): 1,543 s on 16 vCPUs (Intel Xeon)."]}